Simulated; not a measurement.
{"property": "capture of carriers at a defect's level", "host": "zinc-blende AlAs", "formula": "AlAs", "space_group": "F-43m", "defect": "a vacancy of Al", "symbol": "v_Al", "level": "(+1/0)", "series": ["Capture at the levels of v_Al in zinc-blende AlAs", "Capture at the (+1/0) level of v_Al in zinc-blende AlAs, alone and with a neighbouring defect", "Capture at the (+1/0) level of defects on a site of Al in zinc-blende AlAs", "Capture at the (+1/0) level of a vacancy on a cation's site, in several hosts"], "method": "Every value is calculated by DFT, and not measured, in our plane-wave PAW DFT code. Each is under its method's name: the screened hybrid HSE06; DD-r²SCAN, which is r²SCAN with a share of 1/ε∞ = 0.121 of unscreened exact exchange; the middle-range hybrid HISS; or plain r²SCAN, whose gap is too narrow. The cell has 216 sites, on r²SCAN's lattice, with a shifted 2×2×2 k-mesh and smooth cutoffs centred on 300 eV (HSE06 and HISS) and 360 eV (DD-r²SCAN and r²SCAN). The defect's runs and the band edges take large frozen cores for As. Each charge's start came from a search of many sites, shapes and spins in r²SCAN and HSE06, on an earlier build. HSE06 relaxed those starts. To find two states that a downhill path joins, one charge's structure is then given the other charge and relaxed. Each method relaxed both states at those spins, and followed each along the line through the minima, with closed shells kept unpolarised. Lower electronic states were searched for at both minima's structures, and not at the other points. The points take a looser SCF tolerance than the default, which moved a test's energy by under 0.2 meV. Where the carrier leaves its orbital on the defect, the difference of the two curves is extended as a straight line. Levels have Kumagai and Oba's correction (Phys. Rev. B 89, 195205), and count from that method's own band edges. The ions beyond the cell are added, as a second vibration that a point charge displaces, to the relaxation energies, Huang–Rhys factors, light, barriers and cross-sections. Cross-sections follow Alkauskas, Yan and Van de Walle (Phys. Rev. B 90, 075202), on each method's anharmonic curves. All take HSE06's electron–phonon coupling with the bands within 26 meV of the edge, uncorrected for the cell's charge, and a point charge's Sommerfeld factor at HSE06's harmonic mean mass. That analysis is by our own code. There is no spin–orbit coupling, dispersion term, vibrational entropy or narrowing of the gap by vibrations.", "lab_check": {"result": "This kind missed most of the marks that were set before it was compared with measurements. Only its levels passed. The figures are HSE06's, mostly for Si, Ge and GaN, and no gate oxide or silicon nitride was checked.", "levels": "Passed in HSE06 and DD-r²SCAN, and missed in the other two. 55 of 57 were found, and missed by 0.13 eV on average (10% of the gap), and by up to 0.67. DD-r²SCAN's missed by 0.13, HISS's by 0.18 and r²SCAN's by 0.28. Differences within a host missed by 0.14 eV, which is 90% of their mean size, though those over 0.2 eV had the right sign in 93% of pairs. The only three in oxides (Ga₂O₃ and ZnO) were all about 0.4 eV too shallow (34 to 71% of their depth). HSE06's gaps of GaN and AlN are 8% too narrow, and the other hybrids' 5 to 16% too wide. Oxides' gaps may be further off.", "relaxation_energies": "Missed. 20 were too large by 0.17 eV on average (53% of the measured mean), as an offset and not a factor, and the other hybrids' were larger still. In GaN about 0.07 eV of that comes from how the measured ones are defined. Changes within a host were good to 28%, and those over 0.1 eV had the right sign in 96% of pairs. Ten phonon energies were 37% too low, largely as they leave out the ions beyond the cell.", "light": "Missed. All 16 energies were too low, by 0.45 eV on average (17%; DD-r²SCAN's missed by 12% and HISS's by 11%) and by up to 1.3 in ZnO, though changes over 0.2 eV within a host all had the right sign. Ten widths in GaN were within 11% on average, but their order was unreliable.", "cross_sections": "Missed badly. 30 of 44 got a value. The 16 that release under three times their relaxation energy were off by a median factor of 10, and by up to 10⁵. The other 14 were off by a median factor of about 6,000, and by up to 10¹⁰ or more, nearly all too low, as were all 7 at attractive centres.", "barriers": "Missed. The cross-sections' own had a value for only 11, which missed by 0.02 eV on average, or as much as their size. Of the 16 classical barriers on the curves, 8 were under 0.1 eV, and the rest were 0.12 to 2.3 eV. So a high barrier or a small cross-section here doesn't show that the real capture is slow."}, "known_error": "A random sample, of 69 levels of 25 defects, was repeated in HSE06 in a cell about twice as large, at one k-point. In gaps over 2 eV the levels moved by 0.3% of the gap on average, the relaxation energies by 1.5% of their mean and the barriers by 5% of theirs. In narrower gaps those were 1.3%, 7% and 27%, the last mostly in a few cases. Cross-sections typically moved under twofold, but at worst by over 10⁵ (in Ge). By the later, fuller set of those repeats, about one in nine distances between the minima, and one in seven Huang–Rhys factors, moved by 10% or more. Searching 26 crossings in all coordinates changed their barriers by about 20% of their mean, and lowered 5 by over 0.1 eV. In a small cell, VASP's HSE06 repeated 172 sums of the two relaxation energies to 0.3% of their mean in the wider gaps, and to 0.5% in the narrower. In one more it ended in another electronic state, and was 55% higher. A barrier that rests on an extended curve is rough. Searching 61 defects again, with three times the random moves, found a lower state at 7 of their 183 stable charges (4%).", "definitions": "Q is the mass-weighted distance along the straight line from the higher charge's minimum (x = 0) to the lower's (x = 1). A charge's relaxation energy is its energy at the other's structure above its own minimum. Its phonon energy is from the cell's curvature along Q about that minimum, and its Huang–Rhys factor counts the phonons in its relaxation. A barrier on the curves is the least classical energy at which the two states meet, with the carrier at its band's edge. Tunnelling or a crossing off the line can make a real activation energy far lower, and a repulsive centre's field adds to it. Marcus's is (released − λ)²/4λ, for the mean relaxation energy λ, where the two are within twofold. A capture is inverted if it releases more than the final charge's relaxation energy. Light's energies are vertical ones, between the level and that band's edge. They're given where they lie in the gap and both charges keep the carrier on the defect, and don't show that it glows. A width is at half height, for a Gaussian. It takes one vibration along the line for all those in the cell, and so is narrower than they would give wherever soft and stiff ones both take part. A cross-section is for direct capture by many phonons alone, into one final structure, and is the coefficient over √(3kT/m), with the density-of-states mass. It leaves out capture through excited or hydrogen-like states, other vibrations, Auger capture and light, so a real one can be far larger. The carrier is taken to be in its band, though many oxides trap holes by themselves. A host's atom between the sites, with an empty site beside it, has sometimes just swung aside by about 1 Å, with its bonds whole. A small v is a vacancy.", "notes_with_values_in_HSE06_unless_they_name_another_method": ["Some of these results are doubtful; see the notes after them."], "band_gap_eV": {"HSE06": 2.08, "DD-r²SCAN": 2.35, "HISS": 2.38, "r²SCAN": 1.81}, "level_above_valence_band_eV": {"HSE06": 0.04, "DD-r²SCAN": 0.16, "HISS": 0.3, "r²SCAN": -0.13}, "distance_between_the_minima_u½Å": {"HSE06": 3.77, "DD-r²SCAN": 3.53, "HISS": 3.93, "r²SCAN": 2.15}, "longest_move_of_an_atom_Å": {"HSE06": 0.21, "DD-r²SCAN": 0.2, "HISS": 0.22, "r²SCAN": 0.12}, "part_of_each_relaxation_energy_from_ions_beyond_the_cell_eV": 0.03, "states": [{"charge": 1, "net_spin_μB": 2, "structure_in_HSE06": "A 4-fold site of Al is empty.", "relaxation_is_a_rough_one_from_an_extended_curve_in": "r²SCAN", "relaxation_energy_eV": {"HSE06": 0.18, "DD-r²SCAN": 0.2, "HISS": 0.26, "r²SCAN": 0.09}, "phonon_energy_meV": {"HSE06": 10, "DD-r²SCAN": 11, "HISS": 12, "r²SCAN": 10}, "Huang_Rhys_factor": {"HSE06": 15.0, "DD-r²SCAN": 16.0, "HISS": 20.0, "r²SCAN": 6.2}}, {"charge": 0, "net_spin_μB": 3, "structure_in_HSE06": "A 4-fold site of Al is empty.", "relaxation_energy_eV": {"HSE06": 0.23, "DD-r²SCAN": 0.22, "HISS": 0.27, "r²SCAN": 0.11}, "phonon_energy_meV": {"HSE06": 11, "DD-r²SCAN": 11, "HISS": 11, "r²SCAN": 12}, "Huang_Rhys_factor": {"HSE06": 19.0, "DD-r²SCAN": 17.0, "HISS": 21.0, "r²SCAN": 7.6}}], "electron_capture": {"reaction": "v_Al(+1) + e⁻ → v_Al(0)", "centre": "attractive", "energy_released_eV": {"HSE06": 2.05, "DD-r²SCAN": 2.18, "HISS": 2.08, "r²SCAN": 1.94}, "barrier_on_the_curves_eV": {"HSE06": "over 2.5", "DD-r²SCAN": "over 2.5", "HISS": "over 2.5", "r²SCAN": "over 2.5"}, "Marcus's_barrier_eV": {"HSE06": "over 2.5", "DD-r²SCAN": "over 2.5", "HISS": "over 2.5", "r²SCAN": "over 2.5"}, "emitted_light_eV": {"HSE06": 1.82, "DD-r²SCAN": 1.96, "HISS": 1.81}, "its_width_at_0_K_eV": {"HSE06": 0.14, "DD-r²SCAN": 0.14, "HISS": 0.15}, "absorbed_light_that_frees_the_carrier_eV": {"HISS": 2.34}, "doubts_on_the_cross_section": "In HSE06 the capture releases over three times its relaxation energy, where one vibration gives far too little, and other routes usually take over. The coupling along the line is very weak, as it is where symmetry forbids it, so other vibrations, or a band just past the edge, may carry the capture. An attractive centre often captures much faster through its hydrogen-like states.", "direct_multiphonon_cross_section_at_300_K_cm²": {"HSE06": "under 1e-24", "DD-r²SCAN": "under 1e-24", "HISS": "under 1e-24", "r²SCAN": "under 1e-24"}, "in_HSE06": {"coupling_eV_per_u½Å": 0.0008, "coupling_taken_at": "v_Al(+1)", "Sommerfeld_factor_at_300_K": 8.8}}, "hole_capture": {"reaction": "v_Al(0) + h⁺ → v_Al(+1)", "centre": "neutral", "energy_released_eV": {"HSE06": 0.04, "DD-r²SCAN": 0.16, "HISS": 0.3, "r²SCAN": -0.13}, "barrier_on_the_curves_eV": {"HSE06": 0.04, "DD-r²SCAN": 0.0, "HISS": 0.0}, "Marcus's_barrier_eV": {"HSE06": 0.03, "DD-r²SCAN": 0.0, "HISS": 0.0, "r²SCAN": 0.13}, "absorbed_light_that_frees_the_carrier_eV": {"HSE06": 0.26, "DD-r²SCAN": 0.38, "HISS": 0.56}, "direct_multiphonon_cross_section_at_300_K_cm²": {"HSE06": 2.6e-15, "DD-r²SCAN": 1.8e-14, "HISS": 2.6e-14}, "its_range_among_the_hybrids_in_decades": 1.0, "in_HSE06": {"coupling_eV_per_u½Å": 0.01, "coupling_taken_at": "v_Al(+1)", "Sommerfeld_factor_at_300_K": 1.0, "coefficient_at_300_K_cm³_per_s": 3.1e-08, "cross_section_cm²": {"150 K": 1.6e-15, "450 K": 2.8e-15}, "its_activation_energy_near_300_K_eV": 0.01}}, "agreement_between_methods": {"the_level_lies": {"in the gap's lower half": "HSE06, DD-r²SCAN and HISS", "outside the gap": "r²SCAN"}, "the_lower_barrier_on_the_curves_is": {"the hole's": "HSE06, DD-r²SCAN, HISS and r²SCAN"}, "the_electron's_capture_is": {"inverted": "HSE06, DD-r²SCAN, HISS and r²SCAN"}, "the_hole's_capture_is": {"not inverted": "HSE06, DD-r²SCAN and r²SCAN", "inverted": "HISS"}, "range_of_λ_among_the_hybrids_as_percent_of_its_mean": 27}, "atoms_in_HSE06": {"bonds_and_near_distances_that_change_most_Å_from_+1_to_0": ["As2–As3 4.287 → 3.928", "As4–As3 4.288 → 3.932", "As2–As4 4.288 → 3.932", "Al5–As8 2.460 → 2.473", "Al3–As9 2.460 → 2.473", "As7–Al1 2.460 → 2.473", "Al4–As5 2.461 → 2.473", "As6–Al2 2.461 → 2.473", "Al6–As10 2.461 → 2.473"], "shortest_distances_between_a_vacancy's_neighbours_Å": ["As–As 4.21 → 3.93 (4.02 in the perfect crystal)", "As–As 4.21 → 3.93 (4.02 in the perfect crystal)", "As–As 4.21 → 3.93 (4.02 in the perfect crystal)", "As–As 4.29 → 3.93 (4.02 in the perfect crystal)", "As–As 4.29 → 3.93 (4.02 in the perfect crystal)", "As–As 4.29 → 3.93 (4.02 in the perfect crystal)"], "columns": "atom | place at x = 0, in Å from the defect's middle | move to x = 1, in Å | moments at x = 0 and 1, in μB | Bader charges likewise", "nearest_atoms": ["As1 | 1.47 1.47 1.47 | -0.08 -0.08 -0.08 | -0.51 0.49 | -1.47 -1.58", "As2 | 1.53 -1.50 -1.50 | -0.14 0.11 0.11 | 0.62 0.49 | -1.50 -1.58", "As3 | -1.50 -1.50 1.53 | 0.11 0.11 -0.14 | 0.62 0.49 | -1.50 -1.58", "As4 | -1.50 1.53 -1.50 | 0.11 -0.14 0.11 | 0.62 0.49 | -1.50 -1.58", "Al1 | 0.03 2.87 -2.87 | -0.02 -0.05 0.05 | 0.03 0.03 | 2.07 2.06", "Al2 | 0.04 -2.87 2.87 | -0.02 0.05 -0.05 | 0.03 0.03 | 2.07 2.06", "Al3 | 2.87 -2.87 0.03 | -0.05 0.05 -0.02 | 0.03 0.03 | 2.07 2.06", "Al4 | -2.87 0.03 2.87 | 0.05 -0.02 -0.05 | 0.03 0.03 | 2.07 2.06", "Al5 | 2.87 0.03 -2.87 | -0.05 -0.02 0.05 | 0.03 0.03 | 2.07 2.06", "Al6 | -2.87 2.87 0.04 | 0.05 -0.05 -0.02 | 0.03 0.03 | 2.07 2.06", "As5 | -4.27 -1.43 4.27 | 0.02 0.01 -0.03 | 0.04 0.03 | -2.05 -2.06", "As6 | -1.43 -4.27 4.27 | 0.01 0.02 -0.03 | 0.04 0.03 | -2.05 -2.06", "As7 | -1.43 4.27 -4.27 | 0.01 -0.03 0.02 | 0.04 0.03 | -2.05 -2.05", "As8 | 4.27 -1.43 -4.27 | -0.02 0.01 0.02 | 0.04 0.03 | -2.05 -2.05", "As9 | 4.27 -4.27 -1.43 | -0.03 0.02 0.01 | 0.04 0.03 | -2.05 -2.06", "As10 | -4.27 4.27 -1.43 | 0.02 -0.03 0.01 | 0.04 0.03 | -2.05 -2.05"]}, "curves_in_HSE06": {"columns": "x | Q in u½Å | the cell's energy in eV above its own minimum, of v_Al(+1) | of v_Al(0). Brackets mark a point that the curve leaves out, as one charge's electrons are changing their state there or before it, and a dash one that wasn't obtained.", "points": ["-3.40 | -12.82 | 2.607 | 3.903", "-2.54 | -9.57 | 1.409 | 2.515", "-1.71 | -6.46 | 0.617 | 1.470", "-0.90 | -3.39 | 0.161 | 0.716", "0.00 | 0.00 | 0.000 | 0.197", "0.25 | 0.94 | 0.011 | 0.111", "0.50 | 1.89 | 0.042 | 0.049", "0.75 | 2.83 | 0.091 | 0.012", "1.00 | 3.77 | 0.152 | 0.000", "1.85 | 6.97 | (0.308) | 0.140", "2.75 | 10.37 | – | 0.616", "3.59 | 13.55 | – | 1.464", "4.31 | 16.26 | – | 2.714"]}, "host_crystal": {"primitive_cell_Å": ["2.8394 -2.8394 0.0000", "-2.8394 0.0000 -2.8393", "2.8394 2.8394 0.0000"], "supercell_matrix": [[-3, -6, -3], [-3, 0, 3], [-3, 0, -3]], "nearest_image_Å": 17, "means_over_directions_in_r²SCAN": {"optical_permittivity": 8.26, "static_permittivity": 10.3, "mean_longitudinal_optical_phonon_meV": 49}, "masses_of_one_band_and_valley_in_HSE06": {"electron": {"density_of_states": 0.35, "harmonic_mean": 0.31}, "hole": {"density_of_states": 0.94, "harmonic_mean": 0.25}}}, "notes_on_the_results": {"notes_with_values_in_HSE06_unless_they_name_another_method": ["This v_Al(+1) lies 0.04 eV above the lowest that was found at that charge, which has a net spin of 0 μB against this one's 2. The level between the two charges' lowest states is at 0.08 eV from the valence band's edge.", "The search for starts, in HSE06 or r²SCAN, met a state well under its own lowest v_Al(+1), at this charge or another, in which the host had rearranged further or another defect had formed. That state wasn't taken as a start.", "v_Al(+1) has opposed moments, and may be a broken-symmetry stand-in for its true spin state.", "In the search for starts v_Al(0) had another spin within 0.1 eV, so its spin is undecided.", "One carrier changes the net spin by only 1 μB, so no single capture joins the two charges' lowest states.", "In r²SCAN the level lies outside the gap, so one of the two charges would give up its carrier to a band."]}, "run_times": ["HSE06 relaxation and search for lower electronic states in our DFT code, 3 runs (215 atoms): 31 to 46 s each on one H100.", "HSE06 in our DFT code: both charges' relaxations, the points of both curves, and the searches for lower electronic states (215 atoms): 417 s on one H100.", "HSE06 relaxation of the perfect supercell, and band edges in the primitive cell, in our DFT code (216 atoms): 13 s on one H100.", "HSE06 electron–phonon couplings with the band edges in our DFT code (215 atoms): 120 s on one H100.", "DD-r²SCAN in our DFT code: both charges' relaxations, the points of both curves, and the searches for lower electronic states (215 atoms): 631 s on one H100.", "DD-r²SCAN relaxation of the perfect supercell, and band edges in the primitive cell, in our DFT code (216 atoms): 24 s on one H100.", "HISS in our DFT code: both charges' relaxations, the points of both curves, and the searches for lower electronic states (215 atoms): 360 s on one H100.", "HISS relaxation of the perfect supercell, and band edges in the primitive cell, in our DFT code (216 atoms): 28 s on one H100.", "r²SCAN in our DFT code: both charges' relaxations, the points of both curves, and the searches for lower electronic states (215 atoms): 3,526 s on 32 vCPUs (AMD EPYC 9755).", "r²SCAN relaxation of the perfect supercell, and band edges in the primitive cell, in our DFT code (216 atoms): 75 s on 32 vCPUs (Intel Xeon)."]}